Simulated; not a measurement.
{"series": "Fluorite oxides with 2 Si on cation sites and 2 Ce on cation sites, in a cell of 32 formula units, stress-free", "what_changes": "the host", "about": "These values are gathered from the members' own records, and the series may have further members that aren't given here. A pair of members is compared in the methods that have both. The methods disagree on it if two put it in opposite orders, each by more than any stated margin, and it's otherwise too close to tell if one is within that margin. Signs are counted likewise. A percentage is null where the mean size is within the margin. Agreement between methods doesn't show that they're right.", "quantities": [{"quantity": "the monoclinic (P2₁/c) phase's energy over the polar phase's, in meV per formula unit", "methods_and_checks": ["DFT, from structures that the learned potential PET-MAD proposed. Each semilocal functional has its own relaxations, and any other method is a single point on those of r²SCAN+rVV10. The nearest checks against measurements follow, for r²SCAN+rVV10. The tetragonal phase's energy over the monoclinic's at 0 K, against the heats of that change in hot HfO2 and ZrO2: 28% too high on 2 values (mark 30%); the change is 98% off. This missed our marks. Whether the dopants with which one lab found a high remanent polarisation (Y, La, Sr, Ba, Nd, Sm and Er) favour polar over monoclinic HfO2, at 6.25%, more than those with a low one (Al, Ga, In, Mg, Co and Ni): 42 of 42 pairs go the right way. This met our marks. The order within either group wasn't tested. Which way HfO2's phases move with more Y, Sr, Ba, Mg or Ce, against experiment: 5 of 6 go the right way. This met our marks. The wrong one is Mg's."], "members": [{"member": "Hf0.5Zr0.5O2", "note": "The polar phase isn't kept in r²SCAN. Its own record lists a doubt. The cell that is listed as the monoclinic phase is strongly distorted, and lies 30% of the way to the tetragonal phase.", "PBEsol": -44.9, "LDA": -31.8, "HSE06": -57.8}, {"member": "HfO2", "note": "The polar phase isn't kept in r²SCAN.", "r²SCAN+rVV10": -35.5, "PBEsol": -49.6, "LDA": -38.0, "HSE06": -61.3}, {"member": "ZrO2", "note": "The polar phase isn't kept in r²SCAN. Its own record lists a doubt. The cell that is listed as the monoclinic phase is strongly distorted, and lies 35% of the way to the tetragonal phase.", "PBEsol": -55.9, "LDA": -39.2, "HSE06": -76.8}]}, {"quantity": "the tetragonal (P4₂/nmc) phase's energy over the polar phase's, in meV per formula unit", "methods_and_checks": ["DFT, from structures that the learned potential PET-MAD proposed. Each semilocal functional has its own relaxations, and any other method is a single point on those of r²SCAN+rVV10. The nearest checks against measurements follow, for r²SCAN+rVV10. The tetragonal phase's energy over the monoclinic's at 0 K, against the heats of that change in hot HfO2 and ZrO2: 28% too high on 2 values (mark 30%); the change is 98% off. This missed our marks. Whether the dopants with which one lab found a high remanent polarisation (Y, La, Sr, Ba, Nd, Sm and Er) favour polar over monoclinic HfO2, at 6.25%, more than those with a low one (Al, Ga, In, Mg, Co and Ni): 42 of 42 pairs go the right way. This met our marks. The order within either group wasn't tested. Which way HfO2's phases move with more Y, Sr, Ba, Mg or Ce, against experiment: 5 of 6 go the right way. This met our marks. The wrong one is Mg's."], "members": [{"member": "Hf0.5Zr0.5O2", "note": "The polar phase isn't kept in r²SCAN. Its own record lists a doubt. The cell that is listed as tetragonal is so only on average. It has distorted with the cell's own period, and only 54% of the Hf and Zr that could have eight bonds keep them. An undistorted tetragonal phase would lie higher.", "r²SCAN+rVV10": -71.0, "PBEsol": -61.3, "LDA": -80.0, "HSE06": -69.1}, {"member": "HfO2", "note": "The polar phase isn't kept in r²SCAN. Its own record lists a doubt. The cell that is listed as tetragonal is so only on average. It has distorted with the cell's own period, and only 46% of the Hf and Zr that could have eight bonds keep them. An undistorted tetragonal phase would lie higher.", "r²SCAN+rVV10": -58.6, "PBEsol": -48.9, "LDA": -56.2, "HSE06": -59.3}, {"member": "ZrO2", "note": "The polar phase isn't kept in r²SCAN.", "r²SCAN+rVV10": -97.7, "PBEsol": -90.9, "LDA": -109.5, "HSE06": -94.0}], "agreement": {"margin": 2.0, "all methods": {"on_each_member's_sign": {"agree": 3, "disagree": 0}, "on_each_pair's_order": {"agree": 3, "disagree": 0}}, "PBEsol against r²SCAN+rVV10": {"on_each_member's_sign": {"agree": 3, "disagree": 0}, "on_each_pair's_order": {"agree": 3, "disagree": 0}, "mean_difference": 8.73, "mean_absolute_difference_as_percent_of_the_mean_size": 11.5, "mean_absolute_difference_in_changes_between_members_as_percent_of_their_mean_size": 7.4}, "LDA against r²SCAN+rVV10": {"on_each_member's_sign": {"agree": 3, "disagree": 0}, "on_each_pair's_order": {"agree": 3, "disagree": 0}, "mean_difference": -6.13, "mean_absolute_difference_as_percent_of_the_mean_size": 10.2, "mean_absolute_difference_in_changes_between_members_as_percent_of_their_mean_size": 36.3}, "HSE06 against r²SCAN+rVV10": {"on_each_member's_sign": {"agree": 3, "disagree": 0}, "on_each_pair's_order": {"agree": 3, "disagree": 0}, "mean_difference": 1.63, "mean_absolute_difference_as_percent_of_the_mean_size": 2.8, "mean_absolute_difference_in_changes_between_members_as_percent_of_their_mean_size": 11.3}}}, {"quantity": "the polar phase's gap, in eV", "methods_and_checks": ["DFT, from structures that the learned potential PET-MAD proposed. Each semilocal functional has its own relaxations, and any other method is a single point on those of r²SCAN+rVV10. The gap counts a defect's level. The nearest checks against measurements follow. The HSE06 gap, against a film of Hf0.5Zr0.5O2: 6% too high on 1 value (mark 10%). This met our marks."], "members": [{"member": "Hf0.5Zr0.5O2", "note": "The polar phase isn't kept in r²SCAN.", "r²SCAN+rVV10": 2.49, "PBEsol": 2.19, "LDA": 2.26, "HSE06": 4.09}, {"member": "HfO2", "note": "The polar phase isn't kept in r²SCAN.", "r²SCAN+rVV10": 2.53, "PBEsol": 2.22, "LDA": 2.29, "HSE06": 4.15}, {"member": "ZrO2", "note": "The polar phase isn't kept in r²SCAN.", "r²SCAN+rVV10": 2.26, "PBEsol": 1.98, "LDA": 2.03, "HSE06": 3.91}], "agreement": {"margin": 0.03, "all methods": {"on_each_member's_sign": {"agree": 3, "disagree": 0}, "on_each_pair's_order": {"agree": 2, "disagree": 0, "too_close_to_tell": 1}}, "PBEsol against r²SCAN+rVV10": {"on_each_member's_sign": {"agree": 3, "disagree": 0}, "on_each_pair's_order": {"agree": 2, "disagree": 0, "too_close_to_tell": 1}, "mean_difference": -0.297, "mean_absolute_difference_as_percent_of_the_mean_size": 12.2, "mean_absolute_difference_in_changes_between_members_as_percent_of_their_mean_size": 11.1}, "LDA against r²SCAN+rVV10": {"on_each_member's_sign": {"agree": 3, "disagree": 0}, "on_each_pair's_order": {"agree": 2, "disagree": 0, "too_close_to_tell": 1}, "mean_difference": -0.233, "mean_absolute_difference_as_percent_of_the_mean_size": 9.6, "mean_absolute_difference_in_changes_between_members_as_percent_of_their_mean_size": 3.7}, "HSE06 against r²SCAN+rVV10": {"on_each_member's_sign": {"agree": 3, "disagree": 0}, "on_each_pair's_order": {"agree": 3, "disagree": 0}, "mean_difference": 1.62, "mean_absolute_difference_as_percent_of_the_mean_size": 66.9, "mean_absolute_difference_in_changes_between_members_as_percent_of_their_mean_size": 18.5}}}]}